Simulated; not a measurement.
{"material": "amorphous SiO₂/largely crystalline HfO₂ with an oxide layer of 75% Mo and 25% P", "family": "dipole layers between amorphous silica and largely crystalline hafnia", "design": {"dopant": "Mo", "codopant": "P", "share": 25}, "added_cations_1e14_per_cm2": {"Mo": 5.44, "P": 1.81}, "method": "Learned potentials made this structure. NEP89 quenched the two films, and PET-MAD relaxed them, and then, with every mass set to 25 u, melted the middle of the stack at 5000 K, held it at 3200 K for 4.5 ps, cooled it to 1400 K in 9 ps and then to 100 K, and relaxed it. r²SCAN at 500 eV (PAW, Γ point, dipole correction) then relaxed it for up to 12 steps, towards 0.12 eV/Å. Atoms tagged 0 stayed where the potentials put them, and those tagged 2 moved as one body. The undoped stacks' and crystalline oxides' values were calculated beforehand in the DFT code, with the same PAW files. A threshold shift is the vacuum step of a blank, which is the same stack with a layer of HfO₂, less this stack's. In trials with P alone, no chain of bonds joined the silica to the hafnia in 3 of 16 cells. The shift of such a cell is that of two separate faces with the oxide between them, and not of a bonded gate stack.", "check_against_measurements": "This method missed its check: for six elements, differences between mean shifts were 0.32 V off, where 0.25 was allowed and predicting no change gives 0.44. That supports a large change's direction, and not its size. The other quantities are unchecked. No measured shift was compared for Mo. No measured shift was compared for P.", "limits": "There is no silicon channel, gate metal or fixed charge, and the layer was put at the interface by hand. The potentials have no explicit long-range electrostatics. PET-MAD's energies favour large dipoles more than r²SCAN's do, so it probably exaggerates differences between layers. The slab's free faces can set its gap. The melt's height is fixed by an assumed volume for each oxide, which the added thickness mostly repeats.", "note": "This is one small glass. Its step scatters from glass to glass by 0.6 to 1.2 V, depending on the layer, so only the mean of many is a prediction. A state's shares are as the DFT code divides it among the atoms, and another division would give other shares.", "zero_of_the_shifts": "The blank only adds HfO₂ to HfO₂, which should shift nothing, yet its vacuum step lies 0.26 ± 0.05 V from that of the stack with no layer, for an unknown cause. So the zero of these shifts is unsure by about that much, and those from the blank were mostly more negative than the measured ones. This layer's mean shift is negative from the blank and positive from the stack with no layer, so the calculation doesn't show which way it moves a threshold.", "r2SCAN": {"vacuum_step_hafnia_less_silica_eV": -0.829, "slab_gap_eV": 1.921, "highest_filled_state_shares": {"O": 0.95, "Si": 0.0, "Hf": 0.05, "Mo": 0.0, "P": 0.0}, "lowest_empty_state_shares": {"O": 0.36, "Si": 0.01, "Hf": 0.01, "Mo": 0.62, "P": 0.0}, "threshold_shift_V": 0.375, "largest_force_left_eV_per_angstrom": 0.109, "dopants": {"Mo": {"effective_coordination_number": 4.13, "oxygen_bond_angstrom": 1.807, "share_of_its_oxygens_on_Si": 0.15, "share_of_its_oxygens_on_Hf": 0.41}, "P": {"effective_coordination_number": 3.97, "oxygen_bond_angstrom": 1.538, "share_of_its_oxygens_on_Si": 0.0, "share_of_its_oxygens_on_Hf": 0.38}}, "Si_O_Si_bridges": 46, "oxygens_on_one_Si": 4, "O_O_bonds": 0}, "structure_from_the_learned_potentials": {"cell_angstrom": [10.5, 10.5, 31.0], "elements": "O O Si Si Si O O O Si O O Si O O Si O Si O Si Si O O O O O Si O Si O O O O Si O Si Si O O Si O O O O Si O O O O O O Si O O Si O O O O O O Si O Si O Si Si O O O Si Si O O O O O O O Hf O O Hf O Hf O Hf Hf O Hf O Hf Hf O O Hf O O O Hf O O O O O O Hf O O Hf O O Hf O O Hf O Hf O Hf O Hf Hf Hf O Hf O Hf O O O Hf O O O O O O O O O Hf O O Hf O Mo O Mo O O O Mo O Mo O O O O O Mo P P O O O O O O O O Mo O O O O", "tags": "1110001110011001101110100001111000000010001001111010111100111110101110002211112111212211122112112221222112211121111121111221221112121211221111121111111111111111111111111111111", "positions_angstrom": [[3.665, 8.98, 9.875], [9.24, 0.841, 10.805], [0.905, 6.432, 10.998], [5.177, 0.056, 6.961], [10.236, 8.836, 7.346], [8.065, 0.122, 8.66], [2.325, 2.92, 12.5], [1.592, 10.287, 10.62], [8.81, 1.772, 12.083], [1.141, 4.42, 7.74], [4.697, 5.555, 5.78], [1.036, 3.254, 11.6], [10.039, 4.37, 17.48], [2.021, 5.082, 5.375], [1.091, 3.98, 6.174], [1.914, 7.625, 11.488], [5.075, 9.284, 12.521], [6.965, 6.523, 6.923], [9.046, 10.062, 9.806], [4.848, 4.789, 9.594], [1.093, 6.406, 9.394], [5.476, 10.496, 8.524], [8.154, 6.786, 9.326], [4.266, 1.364, 6.561], [8.49, 2.088, 6.931], [3.159, 6.142, 5.906], [2.283, 10.496, 5.59], [4.697, 10.271, 9.902], [1.057, 4.877, 11.454], [1.339, 2.414, 10.223], [5.239, 6.148, 10.413], [9.384, 10.019, 6.55], [2.674, 8.983, 6.104], [4.204, 9.258, 6.681], [2.622, 1.268, 6.574], [8.585, 3.684, 6.587], [8.774, 4.814, 7.767], [2.877, 6.382, 7.493], [2.179, 1.096, 9.775], [6.706, 0.15, 6.354], [2.934, 7.616, 5.222], [1.292, 8.655, 6.935], [10.129, 2.741, 12.257], [8.154, 0.487, 7.082], [1.854, 2.555, 5.995], [8.4, 8.956, 10.778], [3.223, 4.724, 9.445], [8.403, 0.83, 13.381], [5.416, 3.542, 10.461], [9.471, 7.399, 7.154], [6.019, 3.422, 11.965], [7.084, 4.106, 5.996], [7.467, 6.757, 11.819], [3.549, 2.866, 13.516], [5.696, 9.962, 11.149], [5.222, 7.653, 12.611], [10.009, 3.853, 5.741], [5.543, 4.683, 8.144], [3.464, 9.556, 12.407], [9.935, 6.907, 11.363], [8.513, 7.353, 10.788], [2.186, 5.186, 18.694], [2.58, 9.059, 11.115], [2.164, 1.002, 8.133], [5.919, 6.381, 11.882], [2.068, 5.464, 8.556], [3.584, 4.272, 14.366], [3.766, 1.098, 10.167], [7.487, 2.734, 11.882], [8.352, 6.4, 7.786], [6.032, 5.204, 6.67], [10.206, 9.215, 8.927], [9.407, 3.286, 24.134], [1.901, 10.147, 23.515], [5.233, 9.116, 21.206], [7.83, 3.282, 19.834], [10.241, 8.295, 18.371], [2.434, 5.096, 21.792], [3.344, 8.547, 23.963], [10.352, 8.448, 21.551], [7.694, 4.547, 22.152], [8.528, 8.918, 20.141], [9.985, 8.63, 25.778], [5.939, 3.718, 22.753], [1.932, 1.552, 25.44], [3.112, 1.51, 23.777], [6.196, 10.212, 18.215], [5.078, 5.73, 22.888], [8.973, 1.715, 19.94], [4.161, 3.329, 23.929], [8.718, 1.368, 23.929], [0.588, 10.407, 21.772], [9.974, 10.398, 20.098], [6.842, 4.703, 24.674], [5.936, 10.364, 22.793], [10.412, 3.354, 20.005], [9.798, 6.98, 23.892], [7.244, 7.693, 25.705], [5.969, 6.567, 24.753], [2.993, 8.507, 14.925], [9.912, 10.122, 23.638], [1.536, 3.502, 23.64], [2.013, 8.598, 25.593], [7.48, 0.394, 19.68], [7.23, 8.653, 18.658], [0.658, 6.873, 25.353], [1.755, 6.762, 23.655], [1.93, 1.644, 22.032], [6.127, 7.337, 21.713], [4.998, 3.758, 21.036], [1.924, 4.978, 25.663], [3.548, 1.298, 20.196], [9.72, 1.623, 21.991], [3.114, 1.683, 14.538], [1.174, 3.547, 18.378], [7.593, 9.164, 21.967], [8.751, 5.19, 23.894], [3.134, 10.366, 16.567], [1.108, 3.474, 21.646], [4.7, 4.299, 18.315], [0.927, 6.83, 21.756], [3.055, 5.123, 23.954], [0.544, 3.335, 25.334], [7.806, 6.896, 20.626], [8.414, 8.49, 24.3], [9.927, 1.37, 25.621], [3.528, 8.592, 20.161], [10.206, 5.11, 22.065], [5.237, 8.723, 16.744], [7.411, 10.283, 24.297], [3.792, 4.971, 20.063], [9.948, 5.161, 25.674], [2.289, 1.81, 18.104], [5.428, 8.338, 23.516], [7.462, 6.872, 23.322], [2.87, 8.14, 22.082], [3.973, 6.714, 25.015], [4.339, 10.471, 24.201], [1.836, 3.728, 16.309], [6.88, 1.875, 23.041], [8.633, 5.025, 20.36], [4.513, 1.158, 21.919], [6.632, 0.368, 16.265], [0.719, 10.22, 25.227], [6.629, 3.225, 17.089], [7.461, 10.342, 14.74], [4.365, 10.152, 19.064], [3.636, 8.119, 16.439], [8.106, 5.355, 15.638], [9.868, 1.65, 17.992], [7.91, 8.748, 14.79], [2.387, 5.211, 15.442], [2.264, 10.229, 20.468], [2.643, 1.456, 16.322], [2.511, 3.132, 20.112], [10.354, 6.072, 19.658], [0.765, 1.366, 15.964], [2.662, 8.147, 18.042], [9.154, 0.15, 15.978], [0.901, 7.017, 18.415], [9.751, 1.455, 16.452], [5.252, 3.012, 17.734], [7.838, 5.388, 18.351], [1.334, 5.725, 14.249], [3.758, 6.275, 16.198], [5.262, 1.889, 18.788], [1.925, 7.275, 20.058], [4.331, 2.487, 16.579], [5.918, 4.923, 12.617], [1.126, 6.463, 16.723], [8.284, 4.368, 16.976], [5.864, 10.042, 13.728], [4.694, 6.764, 20.239], [4.992, 2.541, 12.878], [8.985, 2.643, 15.89]]}, "structure_after_r2SCAN": {"cell_angstrom": [10.5, 10.5, 31.0], "elements": "O O Si Si Si O O O Si O O Si O O Si O Si O Si Si O O O O O Si O Si O O O O Si O Si Si O O Si O O O O Si O O O O O O Si O O Si O O O O O O Si O Si O Si Si O O O Si Si O O O O O O O Hf O O Hf O Hf O Hf Hf O Hf O Hf Hf O O Hf O O O Hf O O O O O O Hf O O Hf O O Hf O O Hf O Hf O Hf O Hf Hf Hf O Hf O Hf O O O Hf O O O O O O O O O Hf O O Hf O Mo O Mo O O O Mo O Mo O O O O O Mo P P O O O O O O O O Mo O O O O", "tags": "1110001110011001101110100001111000000010001001111010111100111110101110002211112111212211122112112221222112211121111121111221221112121211221111121111111111111111111111111111111", "positions_angstrom": [[3.654, 8.954, 9.863], [9.294, 0.832, 10.775], [0.908, 6.407, 11.005], [5.177, 0.056, 6.961], [10.236, 8.836, 7.346], [8.065, 0.122, 8.66], [2.38, 2.902, 12.52], [1.601, 10.271, 10.621], [8.862, 1.748, 12.055], [1.141, 4.42, 7.74], [4.697, 5.555, 5.78], [1.083, 3.232, 11.62], [10.257, 3.981, 17.501], [2.021, 5.082, 5.375], [1.091, 3.98, 6.174], [1.912, 7.603, 11.493], [5.082, 9.213, 12.51], [6.965, 6.523, 6.923], [9.052, 10.052, 9.798], [4.843, 4.768, 9.586], [1.09, 6.393, 9.4], [5.476, 10.496, 8.524], [8.151, 6.787, 9.324], [4.266, 1.364, 6.561], [8.49, 2.088, 6.931], [3.159, 6.142, 5.906], [2.283, 10.496, 5.59], [4.699, 10.233, 9.898], [1.078, 4.854, 11.462], [1.38, 2.405, 10.237], [5.236, 6.114, 10.417], [9.384, 10.019, 6.55], [2.674, 8.983, 6.104], [4.204, 9.258, 6.681], [2.622, 1.268, 6.574], [8.585, 3.684, 6.587], [8.774, 4.814, 7.767], [2.877, 6.382, 7.493], [2.194, 1.078, 9.777], [6.706, 0.15, 6.354], [2.934, 7.616, 5.222], [1.292, 8.655, 6.935], [10.181, 2.7, 12.274], [8.154, 0.487, 7.082], [1.854, 2.555, 5.995], [8.413, 8.949, 10.781], [3.22, 4.712, 9.44], [8.424, 0.777, 13.32], [5.438, 3.509, 10.414], [9.471, 7.399, 7.154], [6.066, 3.361, 11.902], [7.084, 4.106, 5.996], [7.465, 6.742, 11.811], [3.65, 2.688, 13.46], [5.699, 9.883, 11.132], [5.218, 7.584, 12.616], [10.009, 3.853, 5.741], [5.543, 4.683, 8.144], [3.476, 9.509, 12.404], [9.934, 6.878, 11.362], [8.517, 7.342, 10.789], [2.419, 4.799, 18.615], [2.578, 9.033, 11.113], [2.164, 1.002, 8.133], [5.929, 6.325, 11.879], [2.068, 5.464, 8.556], [3.809, 4.014, 14.404], [3.778, 1.064, 10.177], [7.551, 2.71, 11.816], [8.352, 6.4, 7.786], [6.032, 5.204, 6.67], [10.206, 9.215, 8.927], [9.712, 2.834, 24.054], [2.206, 9.695, 23.435], [5.55, 8.667, 21.114], [8.099, 2.836, 19.718], [10.405, 7.798, 18.451], [2.703, 4.654, 21.692], [3.648, 8.095, 23.883], [10.686, 8.009, 21.504], [7.968, 4.106, 22.05], [8.791, 8.474, 20.028], [10.29, 8.178, 25.698], [6.231, 3.254, 22.671], [2.237, 1.1, 25.36], [3.418, 1.058, 23.697], [6.445, 9.807, 18.145], [5.372, 5.274, 22.813], [9.242, 1.266, 19.856], [4.466, 2.877, 23.849], [9.023, 0.916, 23.849], [0.878, 9.952, 21.696], [10.253, 9.958, 20.02], [7.147, 4.251, 24.594], [6.249, 9.905, 22.717], [10.679, 2.89, 19.934], [10.103, 6.528, 23.812], [7.549, 7.241, 25.625], [6.274, 6.115, 24.673], [3.209, 8.082, 14.81], [10.217, 9.67, 23.558], [1.841, 3.05, 23.56], [2.318, 8.146, 25.513], [7.743, -0.041, 19.611], [7.477, 8.236, 18.552], [0.963, 6.421, 25.273], [2.06, 6.31, 23.575], [2.261, 1.21, 21.934], [6.42, 6.881, 21.64], [5.243, 3.302, 20.964], [2.229, 4.526, 25.583], [3.832, 0.88, 20.151], [10.035, 1.185, 21.918], [3.247, 1.439, 14.414], [1.425, 3.153, 18.307], [7.899, 8.716, 21.89], [9.056, 4.738, 23.814], [3.389, 9.994, 16.396], [1.384, 3.015, 21.573], [4.909, 3.869, 18.226], [1.197, 6.357, 21.692], [3.36, 4.671, 23.874], [0.848, 2.883, 25.254], [8.105, 6.466, 20.546], [8.719, 8.038, 24.22], [10.232, 0.918, 25.541], [3.83, 8.163, 20.104], [10.487, 4.632, 22.04], [5.455, 8.355, 16.647], [7.716, 9.831, 24.217], [4.065, 4.536, 19.992], [10.253, 4.709, 25.594], [2.489, 1.395, 17.973], [5.733, 7.886, 23.436], [7.764, 6.422, 23.24], [3.196, 7.692, 22.008], [4.278, 6.262, 24.935], [4.644, 10.019, 24.121], [2.013, 3.366, 16.241], [7.186, 1.429, 22.957], [8.902, 4.572, 20.276], [4.827, 0.706, 21.839], [6.847, 0.031, 16.227], [1.024, 9.768, 25.147], [6.85, 2.864, 16.984], [7.569, 10.145, 14.608], [4.63, 9.739, 19.006], [3.834, 7.798, 16.358], [8.362, 5.01, 15.618], [10.058, 1.194, 17.873], [8.027, 8.556, 14.455], [2.554, 4.9, 15.451], [2.56, 9.788, 20.416], [2.859, 1.088, 16.204], [2.776, 2.706, 20.002], [10.671, 5.608, 19.704], [0.976, 0.971, 15.851], [2.834, 7.813, 17.952], [9.334, -0.166, 15.769], [1.157, 6.594, 18.416], [9.966, 1.087, 16.327], [5.483, 2.602, 17.623], [8.043, 4.998, 18.315], [1.524, 5.396, 14.229], [3.935, 5.941, 16.23], [5.518, 1.476, 18.673], [2.218, 6.857, 19.99], [4.555, 2.087, 16.476], [5.956, 4.85, 12.582], [1.31, 6.094, 16.702], [8.512, 3.995, 16.936], [5.896, 9.967, 13.708], [4.973, 6.317, 20.171], [5.067, 2.403, 12.757], [9.249, 2.328, 15.816]]}, "run_times": ["melt and quench of 2 cells with the learned potential PET-MAD, 64 runs (175 atoms): 2,249 to 5,786 s each on 4 vCPUs (AMD EPYC, Intel Xeon).", "r²SCAN relaxation, 127 runs (175 atoms): 171 to 1,363 s each on 16 vCPUs (AMD EPYC, Intel Xeon).", "HSE06 single point, 3 runs (175 atoms): 626 to 751 s each on 16 vCPUs (AMD EPYC).", "r²SCAN relaxation (175 atoms): 1,046 s on 16 vCPUs (Intel Xeon)."]}